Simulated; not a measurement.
{"formula": "TlCl", "space_group": "Pm-3m", "property": "the gap and the moments in a hybrid functional", "method": {"name": "a hybrid functional, starting from the crystal as relaxed in r²SCAN+rVV10", "program": "dft", "settings": {"hybrid": "B3LYP"}, "run_in": "B3LYP", "as_run": ["The DFT code calculated the crystal as relaxed in r²SCAN+rVV10, with no atom moved, in B3LYP, which has 20% exact exchange at every range, with parameters fitted to molecules."], "in_general": "Bands and any moments are made self-consistent in the hybrid from the ground state's magnetic order, with atoms held and without spin–orbit coupling. The less a crystal screens, the more exact exchange it needs. In our tests against 125 nonmagnetic solids' measured gaps, HSE06 was mostly nearer where PBE0 gave under 5 eV, which averaged 0.5 too wide. PBE0 was nearer above. Beyond 6.5 eV both fell short. The DFT code gives the levels and the moments, and our own scripts find the band edges among them.", "caveats": ["Spin–orbit coupling, which is left out, may narrow this gap. In our tests on 202 insulators with thallium, pooled over methods from PBE and r²SCAN to hybrids and G₀W₀, it took 0.15 eV off the gap in the median, and up to 1.0."]}, "notes": ["The DFT code calculated the crystal as relaxed in r²SCAN+rVV10, with no atom moved, in B3LYP, which has 20% exact exchange at every range, with parameters fitted to molecules."], "structure": {"cell": {"a": 3.794}, "sites": [["Tl", "1a", 0, 0, 0], ["Cl", "1b", 0.5, 0.5, 0.5]], "relaxed_in": "r²SCAN+rVV10", "starting_structure": "a measured one from the Crystallography Open Database"}, "values": {"band_gap_by_B3LYP_in_eV": 3.24}, "notes_on_the_results": {"notes": ["Band gap (B3LYP): 3.24 eV, direct, at X. Spin–orbit coupling, which is left out, may narrow this gap. In our tests on 202 insulators with thallium, pooled over methods from PBE and r²SCAN to hybrids and G₀W₀, it took 0.15 eV off the gap in the median, and up to 1.0. r²SCAN+rVV10's own gap is 2.36 eV, and direct."]}, "run_times": {"this_calculation": ["B3LYP single point with band energies (2 atoms, 256 k-points, bands at 1 k-point): 6 s on 16 vCPUs (Intel Xeon)."]}}